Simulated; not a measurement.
{"formula": "MnAl2I6Cl2", "space_group": "C2/m", "property": "magnetic ground state among collinear orders", "method": {"name": "r²SCAN+U+rVV10 (U = 1.7 eV on Mn)", "program": "dft", "known_error": "On oxides and halides with a U in our tests, it told rightly whether a magnet has a net moment or is an antiferromagnet in 158 of 184, missed measured ordered moments by 0.3 μB on average, and gave an order to 10 of 11 that really have none. Its competing phases and elements may have used any of our builds. Put on one zero, their energies agreed within 0.13 meV per atom in nine of ten, but about one magnetic run in fifty ended in another state."}, "notes": ["The moments are spins alone, and a site's is that within a sphere whose radius is about 0.4 of its atom's shortest bond.", "The values with spin–orbit coupling rest on a further run, with no atom moved and the spins started along c. All the others leave it out.", "In our tests on five chlorides and bromides, the gap in r²SCAN with a U was up to 1.5 eV too narrow."], "caution": "Some of these results are doubtful; see the notes after them.", "values": {"magnetic_order": "antiferromagnetic", "kind_of_order_is_decided_in_this_method": false, "net_moment_μB_per_formula_unit": 0.0, "site_moments_μB": {"Mn": [4.54, -4.54]}, "with_spin_orbit": {"sizes_of_spin_moments_μB": {"Mn": 4.54}}, "without_it_on_the_same_k_points": {"sizes_of_spin_moments_μB": {"Mn": 4.54}}, "list_of_orders": [{"order": "the ground state's order (spins opposed in all of the Mn–Mn pairs at 6.33 Å and all at 8.15 Å)", "energy_meV_per_magnetic_atom": -0.3}, {"order": "spins opposed in all of the Mn–Mn pairs at 6.33 Å and half at 8.15 Å", "energy_meV_per_magnetic_atom": -0.3}, {"order": "spins opposed in none of the Mn–Mn pairs at 6.33 Å and all at 8.15 Å", "energy_meV_per_magnetic_atom": -0.2}, {"order": "spins opposed in all of the Mn–Mn pairs at 6.33 Å and none at 8.15 Å", "energy_meV_per_magnetic_atom": -0.2}, {"order": "parallel spins", "energy_meV_per_magnetic_atom": 0}]}, "structure": {"cell": {"a": 12.982, "b": 9.846, "c": 6.328, "beta": 96.54}, "sites": [["Mn", "2a", 0, 0, 0], ["Al", "4i", 0.1957, 0, 0.6266], ["I", "4i", 0.3863, 0, 0.7344], ["I", "8j", 0.1053, 0.2047, 0.7761], ["Cl", "4i", 0.1684, 0, 0.2807]], "relaxed_in": "r²SCAN+U+rVV10 (U = 1.7 eV on Mn)", "starting_structure": "a calculated one from the Open Quantum Materials Database"}, "ground_state": {"method": "r²SCAN+U+rVV10", "program": "dft", "energy_above_hull_meV_per_atom": 18}, "notes_on_the_results": {"notes": ["By their coarse meshes of k-points, the list's energies can be several meV off.", "The lowest orders that were compared lie within 1 meV per magnetic atom of each other, so in this method the crystal would order only below about 10 K, if at all, unless other pairs of spins couple more strongly.", "The magnetic order is undecided, since the lowest states are too close to rank with confidence. One of them has a net moment of 5.0 μB per formula unit, and the values are for another. Spins are opposed in all of the Mn–Mn pairs at 6.33 Å and in all at 8.15 Å. With its spins parallel, the net moment is 5.00 μB per formula unit, which counts the spin outside the spheres too.", "This is the lowest state found from ten collinear starts. The list's distances and energies, per Mn, are from rougher runs with fewer k-points, on the structure relaxed from parallel spins. With the full k-points, and relaxed only where that promised a gain, this state lies 0.3 meV per Mn below parallel spins. Relaxing this order promised next to no gain, so its structure is the one to which the parallel start relaxed. The gap depends on the order: in r²SCAN+U+rVV10 and on the same k-points, another state, with a net moment of 5.0 μB per formula unit, has a gap that is 0.07 eV narrower. The list leaves out further states, from −0.1 up."]}}